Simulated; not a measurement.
{"formula": "SrTiF5", "space_group": "P2_1/c", "property": "Bader charges", "method": {"name": "r²SCAN+U (U = 1.4 eV on Ti), with Bader's analysis of the density", "program": "our DFT code", "known_error": "In our tests on over 100 crystals, our DFT code's and VASP's mean charges of an element differed by 0.01 e in the median, and by about 0.3 e at most, in perchlorates, where our DFT code's match a calculation with all the electrons."}, "notes": ["A Bader charge is not an oxidation state: in a salt it's usually smaller, and in an alloy it also counts how the atoms share the space.", "Our own script averages the atoms' charges, and gives any maximum of the density on a bond between two like atoms of a non-metal or metalloid to those atoms.", "The remaining notes are on the crystal's structure and ground state.", "In our tests on five chlorides and bromides, the gap in r²SCAN with a U was up to 1.5 eV too narrow. We have tested no fluoride, whose gap may be several eV too narrow.", "r²SCAN+U can choose the wrong magnetic order, or give one to a crystal that really has none.", "A U can give moments to a compound with one d electron that really has none, as it does the metal SrVO₃, and VO₂, whose ions really pair."], "caution": "The crystal's structure or ground state is in some doubt; see the notes after the results.", "structure": {"cell": {"a": 7.174, "b": 7.25, "c": 14.806, "beta": 94.35}, "sites": [["Sr", "4e", 0, 0.1502, 0.1325], ["Sr", "4e", 0.3049, 0.1588, 0.4139], ["Ti", "4e", 0.193, 0.6774, 0.1262], ["Ti", "4e", 0.4951, 0.6212, 0.3365], ["F", "4e", 0.0028, 0.5145, 0.8955], ["F", "4e", 0.0376, 0.7011, 0.7102], ["F", "4e", 0.0353, 0.6727, 0.5371], ["F", "4e", 0.3003, -0.0004, 0.9054], ["F", "4e", 0.3018, 0.146, 0.2417], ["F", "4e", 0.3113, 0.1994, 0.0684], ["F", "4e", 0.317, 0.537, 0.2299], ["F", "4e", 0.3415, 0.6683, 0.8523], ["F", "4e", 0.3517, 0.5813, 0.0392], ["F", "4e", 0.4077, 0.6449, 0.6505]], "relaxed_in": "r²SCAN+U (U = 1.4 eV on Ti)", "starting_structure": "a calculated one from the Materials Project"}, "values": {"mean_charges_e": {"Sr": 1.76, "Ti": 2.2, "F": -0.79}, "mean_basin_volumes_Å3": {"Sr": 16.5, "Ti": 8.2, "F": 14.3}}, "ground_state": {"method": "r²SCAN+U", "program": "our DFT code", "energy_above_hull_meV_per_atom": 6, "magnetic_order": "antiferromagnetic", "kind_of_order_is_decided_in_this_method": false}, "notes_on_the_results": {"notes": ["The remaining notes are on the crystal's structure and ground state.", "The magnetic order is undecided, since the lowest states are too close to rank with confidence.", "The gap depends on the order: in r²SCAN+U and on the same k-points, another state, with a net moment of 0.5 μB per formula unit, has a gap that is 0.10 eV narrower."]}, "run_times": {"this_property": ["Our DFT code, r²SCAN+U single point with Bader charges (56 atoms, 48 k-points, spin-polarised): 9.7 min on 16 vCPUs (Intel Xeon)."]}}